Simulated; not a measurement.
{"step": "Al(N(CH3)2)F* → Al(N(CH3)2)* + F*", "face": "Ni₂Al₃(10-11)", "about": "Part of a network of reactions for the thermal atomic layer deposition of Ni2Al3 on itself. The slab was cut from the crystal at rev-vdW-DF2's lattice (a = 4.023, c = 4.895 Å), and is 8.5 Å thick, with its lowest 56% of atoms held and Al outermost. In rev-vdW-DF2 it had the lowest surface energy of 27 endings of 9 low-index faces that aren't polar, each in its smallest cell, at chemical potentials midway between those of the film's equilibria with its two neighbouring solids. In rev-vdW-DF2's tests of this slab with Cl, CO and an adatom, a finer k-mesh than the energies' moved an energy of adsorption by up to 0.01 eV (0.9%), a wider cell (where the site was the same) by 0.01 eV (0.9%), and more held layers by 0.04 eV (2.9%), where the percentages are of those energies' mean size.", "method": "Plane-wave PAW DFT in our DFT code. rev-vdW-DF2 made the structures and vibrations, from starts that learned potentials proposed, and r²SCAN+rVV10, optB88-vdW and RPBE are single points on those structures. optB88-vdW is close kin to rev-vdW-DF2, so their agreement shows little, and RPBE has no dispersion, so it binds large fragments too weakly. A star marks what is adsorbed. Each fragment is alone in its cell on a clean face, where a film that grows is crowded and rough. Energies are electronic, with no zero-point energy unless they say so. The slab is Al60Ni30, with its lowest 50 atoms held, in a cell of 1.21 nm² by 27.5 Å, with a dipole correction. Its k-mesh is 2×2 shifted for structures and 3×3 for energies, which are extrapolated from a Gaussian smearing of 0.2 eV. Each energy had a search for lower electronic states. rev-vdW-DF2's also tested for a magnet, and the other methods have spin only where it found one. Wavenumbers are with the slab held still, so by the reduced mass the stretch of a bond to one of its atoms is too low, by up to about half where that atom is much the lighter. Reactants and products are each at their lowest found, and apart, from runs that aren't among those timed here. Atoms count as bonded within 1.22 times the sum of their covalent radii plus 0.1 Å, and hollows of different stacking aren't told apart.", "search": "The learned potential PET-MAD began 18 scans and 40 guesses with the bonds half made, and refined the lowest, which it also tried at 24 other places. Another learned potential climbed from 32 copies of the lowest tops. DFT tried 4 of the lowest paths, and a lower one may exist. Moves between sites and conformers are taken to be faster than the step. One calculator jumped between all these structures, which is the likely cause of any warning on its trajectory's energy.", "known_errors": ["Against 15 barriers of small molecules on Ru, Rh, Ir and NiAl, derived from measurements (three are those of functionals that match molecular beams, one of them RPBE), the mean absolute error was 0.41 eV (46% of the mean size) in rev-vdW-DF2, 0.50 (55%) in r²SCAN+rVV10, 0.35 (39%) in optB88-vdW and 0.16 (18%) in RPBE. On average rev-vdW-DF2 put the 7 from the gas 0.56 eV (77%) too low, the 5 splittings on the surface 0.29 eV (31%) too low and the 3 recombinations 0.28 eV (22%) too high. In rev-vdW-DF2, 29 differences between them of over 0.2 eV (0.87 on average) were 58% off, and 86% had the right sign. So rev-vdW-DF2 missed our pass mark (0.2 eV and 25%, with differences under 50% off and 85% right in sign). RPBE met it. Trends between faces are barely tested. No measured case had a halogen, a precursor or a large ligand, or was on Mo or a silicide.", "In all 26 whole reactions that were checked against tabulated enthalpies (of metal halides, carbonyls and RuO₄), all four methods put the way from the gaseous precursor to the film too far uphill, by a mean 1.6 to 1.9 eV a molecule (47% to 57% of the mean size). Their spread doesn't show this error, and how it's shared among the steps is unknown.", "A random 162 steps were searched again on PET-MAD alone, about three times as hard and from another seed. In rev-vdW-DF2 its top was over 0.1 eV lower (about 14% of a typical barrier) in 24, and that much higher in 11. Only 10 of the lower ones were converged saddles that lead to the products, and those were at most 0.5 eV lower.", "As a test of the program alone, VASP made r²SCAN+rVV10 single points on the same structures for 1099 steps of smaller fragments without spin. Its barriers differed from our DFT code's by a mean 0.004 eV (0.6% of their mean size), and by at most 0.03."], "outcome": "The top is a saddle that was converged on DFT's forces, with a negative curvature along its mode. DFT relaxations from its two sides gave the structures before and after it. Those could stop at 0.05 eV/Å, so either may be a shelf and no true minimum.", "top_above_the_reactants_eV": {"r²SCAN+rVV10": 0.82, "optB88-vdW": 0.65, "RPBE": 0.83}, "reaction_energy_eV": {"rev-vdW-DF2": 0.09, "r²SCAN+rVV10": 0.1, "optB88-vdW": 0.09, "RPBE": 0.17, "range": "0.08 eV, 71% of their mean size (0.01 eV without RPBE)", "signs": "agree"}, "rates": {"about": "By transition-state theory, at kT/h over the highest in free energy of the top and the two sides, with no tunnelling, diffusion or count of equivalent paths. Where two fragments meet, a constant is per site, and is to be multiplied by both coverages. The adsorbate's atoms vibrate harmonically on a rigid slab, with imaginary modes and those under 50 cm⁻¹ raised to that, which understates the entropy of what is loosely bound.", "°C": [200, 300, 400], "forward": {"rev-vdW-DF2_zero_point_change_to_the_top_eV": -0.02, "rev-vdW-DF2_prefactor_over_the_top_at_300_°C_per_s": "1.3e+12", "log10_rate_constant_per_s": {"rev-vdW-DF2": [5.1, 6.3, 7.2], "r²SCAN+rVV10": [3.5, 5.1, 6.1], "optB88-vdW": [5.4, 6.6, 7.4], "RPBE": [3.4, 4.9, 6.0], "range": [2.0, 1.7, 1.4], "range_without_RPBE": [1.9, 1.5, 1.3]}}, "backward": {"rev-vdW-DF2_zero_point_change_to_the_top_eV": 0.0, "rev-vdW-DF2_prefactor_over_the_top_at_300_°C_per_s": "3.2e+12", "log10_rate_constant_per_s": {"rev-vdW-DF2": [6.3, 7.4, 8.1], "r²SCAN+rVV10": [4.8, 6.1, 7.1], "optB88-vdW": [6.6, 7.6, 8.3], "RPBE": [5.4, 6.6, 7.5], "range": [1.8, 1.5, 1.2], "range_without_RPBE": [1.8, 1.5, 1.2]}}}, "in_rev-vdW-DF2": {"apart": {"Al(N(CH3)2)F*": "Al to 4 Al; N to 1 Al", "Al(N(CH3)2)*": "Al to 4 Al; N to 1 Al", "F*": "F to 2 Al"}, "along_the_path": {"before": {"eV_against_the_top_on_the_structures_mesh": -0.34, "parting_Al1–F11_Å": 1.9, "bonded": "Al to 4 Al; N to 1 Al; F to 1 Al"}, "top": {"eV_against_the_top_on_the_structures_mesh": 0.0, "parting_Al1–F11_Å": 3.31, "bonded": "Al to 4 Al; N to 1 Al; F to 1 Al"}, "after": {"eV_against_the_top_on_the_structures_mesh": -0.59, "parting_Al1–F11_Å": 4.58, "bonded": "Al to 4 Al; N to 1 Al; F to 1 Al"}}, "at_the_top": {"bonds_to_the_slab_Å": {"Al1–Al(s)": [2.57, 2.65, 2.94, 3.0], "N6–Al(s)": [2.02], "F11–Al(s)": [1.76]}, "own_bonds_Å": {"Al1–N6": 2.02, "C2–N6": 1.49, "N6–C7": 1.49}, "bader_charge_e": -1.29, "bader_charges_e": {"Al1": 0.54, "C2": 0.28, "N6": -1.51, "C7": 0.28, "F11": -0.93}, "work_function_eV": {"clean": 3.87, "with_it": 3.74}, "largest_move_of_a_slab_atom_Å": 0.3, "wavenumbers_cm-1": "71i 99 113 126 163 179 205 218 231 260 286 336 427 459 492 880 1004 1072 1084 1129 1199 1376 1407 1416 1431 1442 1452 2888 2901 2942 2950 2995 3086", "structure_Å": "Al1 0.00 0.00 1.94; C2 -0.34 -2.66 2.85; H3 -0.87 -3.63 2.86; H4 -0.12 -2.38 3.90; H5 0.62 -2.78 2.32; N6 -1.18 -1.62 2.21; C7 -2.41 -1.51 3.03; H8 -2.15 -1.20 4.06; H9 -3.10 -0.77 2.62; H10 -2.91 -2.49 3.08; F11 -3.13 1.05 1.69; Al(s) 0.45 1.80 0.06; Al(s) -1.48 -1.88 0.23; Al(s) 1.52 -0.91 0.07; Al(s) -2.17 1.13 0.21"}}, "run_times": ["a search for a fragment's poses with the learned potential PET-MAD (101 atoms): 545 s on 16 vCPUs (AMD EPYC).", "a search for a step's saddles with the learned potential PET-MAD (101 atoms): 1,450 s on 16 vCPUs (Intel Xeon).", "rev-vdW-DF2 search for a saddle and its ends in our DFT code, with the learned potential PET-MAD choosing the steps, 2 runs (101 atoms): 1,042 to 1,795 s each on 16 vCPUs (Intel Xeon).", "rev-vdW-DF2 relaxation of a slab in our DFT code (90 atoms): 31 s on 16 vCPUs (AMD EPYC).", "rev-vdW-DF2 single point on a slab in our DFT code, with a search for lower electronic states, 3 runs (90 to 101 atoms): 22 to 705 s each on 16 vCPUs (AMD EPYC, Intel Xeon).", "r²SCAN+rVV10 single point on a slab in our DFT code, with a search for lower electronic states, 2 runs (90 to 101 atoms): 209 to 300 s each on 16 vCPUs (Intel Xeon).", "optB88-vdW single point on a slab in our DFT code, with a search for lower electronic states, 2 runs (90 to 101 atoms): 60 to 123 s each on 16 vCPUs (AMD EPYC, Intel Xeon).", "RPBE single point on a slab in our DFT code, with a search for lower electronic states, 2 runs (90 to 101 atoms): 42 to 205 s each on 16 vCPUs (AMD EPYC, Intel Xeon).", "searches for saddles and their ends with a learned potential, and not DFT (101 atoms): 24 s on one shared H100.", "rev-vdW-DF2 force constants of an adsorbate by finite differences in our DFT code, 2 runs (101 atoms): 578 to 2,639 s each on 16 vCPUs (Intel Xeon)."]}